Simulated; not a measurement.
{"formula": "RuPS", "space_group": "P2_1/c", "property": "point defect", "of": {"defect": "P vacancy"}, "method": {"name": "HSE06 supercell at one k-point, with the atoms held where r²SCAN left them after a search in PBEsol, and corrected for its size", "program": "VASP 6.6.1, with our DFT code for the band gap and the permittivities, and pydefect 0.10.1 for the correction"}, "notes": ["Charges from +3 to −3 were calculated, in a supercell of 72 atoms whose images lie 11.0 Å apart. There, at one mean-value k-point, away from Γ, VASP relaxed 19 defect structures with PBEsol, and then, with r²SCAN, the best at each charge that the defect held. A relaxation stops, often at its first step in the second functional, once it is predicted to gain under 4 meV more in the first or 8 meV in the second, and that gain is counted. One that runs out of steps may have up to 50 meV left. The size correction (after Kumagai and Oba) uses a static permittivity of 22 to 25 by axis."], "caution": "Some of these results are doubtful; see the notes after them.", "structure": {"cell": {"a": 5.747, "b": 5.772, "c": 5.812, "beta": 110.7}, "sites": [["Ru", "4e", 0.226, 0.0023, 0.2073], ["P", "4e", 0.3489, 0.1216, 0.6278], ["S", "4e", 0.1646, 0.6211, 0.309]], "relaxed_in": "r²SCAN", "starting_structure": "a calculated one from the Materials Project"}, "values": {"host_band_gap_eV": 1.24, "stable_charges": [1, 0, -1], "further_charges_may_be_stable": true, "transition_levels": [{"charges": "+1/0", "above_valence_band_eV": 0.36, "below_conduction_band_eV": 0.87}, {"charges": "0/-1", "above_valence_band_eV": 0.71, "below_conduction_band_eV": 0.53}]}, "ground_state": {"method": "r²SCAN", "program": "our DFT code", "energy_above_hull_meV_per_atom": 92, "magnetic_order": "none"}, "notes_on_the_results": {"notes": ["VASP then ran HSE06 on four of the defect's structures and on the perfect cell, with the atoms held. Those are the states that were stable in r²SCAN or might become so, and the hybrid hasn't tested any other charge. The valence-band top is the perfect cell's highest level, moved by r²SCAN's step from its k-point to the true top, and the gap of 1.2 eV is HSE06's by our DFT code.", "A charge of −2 isn't counted, since its last carriers may belong to the host, and stay near the defect only in so small a cell. But it may be a real state of the defect.", "As the Fermi level rises through the gap, the defect's charge seems to go from +1 to 0, then −1, then −2. (+1/0) lies 0.36 eV above the valence-band top and 0.87 eV below the conduction-band bottom. (0/−1) lies 0.71 eV above the valence-band top and 0.53 eV below the conduction-band bottom. (−1/−2) isn't settled, and came out 1.13 eV above the valence-band top and 0.11 eV below the conduction-band bottom.", "Counting from the valence-band top, the study from r²SCAN's energies, in the same gap, has (0/−1) at 0.33 eV. Not all of that study's levels are settled.", "At a charge of +1, its nearest S (at first 2.23 Å away) moves about 0.2 Å inwards, and its 3 nearest Ru (at first 2.39 Å away) move about 0.05 Å outwards. At a charge of 0, with one unpaired electron and 52% of the atoms' spin on two Ru, its nearest S (at first 2.23 Å away) moves about 0.15 Å inwards, and its 3 nearest Ru (at first 2.39 Å away) move about 0.05 Å outwards. At a charge of −1, its nearest S (at first 2.23 Å away) moves about 0.15 Å inwards, and its 3 nearest Ru (at first 2.39 Å away) move about 0.05 Å outwards. At a charge of −2, with one unpaired electron and 67% of the atoms' spin on three Ru, its nearest S (at first 2.23 Å away) moves about 0.15 Å inwards, and its 3 nearest Ru (at first 2.39 Å away) move about 0.05 Å outwards.", "This method has missed carriers that trap themselves on low-spin Co in its oxides, so it may miss one on Ru here, and a level near a band edge may in truth be deeper. That near the conduction-band bottom, and at so high a charge, (−1/−2) may not lie in the gap at all, given the error of the correction for the cell's size.", "The remaining notes are on the crystal's structure and ground state.", "The crystal lies 92 meV per atom above another structure of this formula, one from our own calculations in space group P2_1/c too but with its atoms arranged differently.", "At its size, the gap in r²SCAN is typically 20 to 40% too narrow, by our tests, and can be under half the real one."], "on_the_method": {"known_error": "This sort of defect wasn't checked systematically, but donors' levels deeper than 0.1 eV were 0.3 eV from measured ones on average, and anion vacancies' 0.5 eV."}}, "run_times": {"this_property": ["Our DFT code, r²SCAN single point (12 atoms, 48 k-points): 8 s on 4 vCPUs (AMD EPYC).", "Our DFT code, HSE06 single point with band energies (12 atoms, 90 k-points, bands at 5 k-points): 2.1 min on 16 vCPUs (AMD EPYC).", "Our DFT code, r²SCAN single point with band energies (12 atoms, 96 k-points, bands at 4 k-points): 9 s on 4 vCPUs (AMD EPYC).", "Our DFT code, r²SCAN DFPT Γ-point phonons, permittivity and Born charges with their ground state (12 atoms, 150 k-points, further k-points of its own for the field's response): 54 s on 16 vCPUs (AMD EPYC).", "pydefect, finite-size charge corrections, 24 runs: 2 to 3 s each on 4 vCPUs, summing to 65 s.", "Its runs, timed or not, include those on the perfect crystal, and the semilocal search for the defect's structures."]}}